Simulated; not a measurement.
{"formula": "HfSiO4", "space_group": "I4_1/amd", "property": "point defect", "of": {"defect": "interstitial N"}, "method": {"name": "DD-RSH-CAM supercell at one k-point, with the atoms relaxed from where r²SCAN left them after a search in PBEsol, and corrected for its size, with r²SCAN's changes of energy in a larger supercell of 252 atoms", "program": "VASP 6.6.1, with our DFT code for the band gap and the permittivities, and pydefect 0.10.1 for the correction", "known_error": "This sort of defect wasn't checked systematically, but donors' levels deeper than 0.1 eV were 0.4 eV from measured ones on average, and anion vacancies' 0.2 eV; those tests had no larger supercell and no relaxation in the hybrid. This method failed a later check on impurities of many sorts, though it would have passed without the cases in Ge. It missed 6 of 24 measured levels, and we allowed at most a fifth. With each missed one put at a band edge, it was off by 19% of the gap on average, and a guess of mid-gap by 28%. That leaves out 82 more, which it hadn't settled or hadn't been run for. Of the 17 in hosts other than Ge it missed 3, and was off by 14%, against that guess's 25%."}, "notes": ["The remaining notes are on the crystal's structure and ground state.", "The gap in r²SCAN is typically 20 to 30% too narrow, by our tests."], "caution": "Some of these results are doubtful; see the notes after them.", "values": {"host_band_gap_eV": 8.92, "stable_charges": null, "transition_levels": [{"charges": "+5/+3", "above_valence_band_eV": 1.47, "below_conduction_band_eV": 7.44}, {"charges": "+3/0", "above_valence_band_eV": null, "below_conduction_band_eV": null}, {"charges": "0/-1", "above_valence_band_eV": 4.3, "below_conduction_band_eV": 4.62}, {"charges": "-1/-3", "above_valence_band_eV": 6.09, "below_conduction_band_eV": 2.83}], "capture_of_a_carrier": {"charge_before": 0, "captures": "electron", "zero_phonon_line_eV": 4.62, "relaxation_energy_eV": 1.81, "mean_phonon_energy_meV": 85, "huang_rhys_factor": 21.2, "classical_barrier_to_nonradiative_capture_eV": 1.09, "emission_peak_if_radiative_eV": 2.81, "emission_width_at_300_K_eV": 0.96}}, "structure": {"origin_choice": 2, "cell": {"a": 6.582, "c": 5.971}, "sites": [["Hf", "4a", 0, 0.75, 0.125], ["Si", "4b", 0, 0.25, 0.375], ["O", "16h", 0, 0.0654, 0.1949]], "relaxed_in": "r²SCAN", "starting_structure": "a measured one from the Crystallography Open Database"}, "ground_state": {"method": "r²SCAN", "program": "our DFT code", "energy_above_hull_meV_per_atom": 0, "magnetic_order": "none"}, "notes_on_the_results": {"notes": ["Charges from +5 to −3 were calculated, in a supercell of 96 atoms whose images lie 11.1 Å apart. There, at one mean-value k-point, away from Γ, VASP relaxed 41 defect structures with PBEsol, and then, with r²SCAN, the best at each charge that the defect held. A relaxation stops, often at its first step in the second functional, once it is predicted to gain under 4 meV more in the first or 8 meV in the second, and that gain is counted. One that runs out of steps may have up to 50 meV left. The size correction (after Kumagai and Oba) uses a static permittivity of 11.6.", "VASP then relaxed the perfect cell and nine of the defect's structures in DD-RSH-CAM, on the same lattice. The perfect cell's atoms moved by up to 0.01 Å, which gained 0.12 eV, and the defect's structures were given the same moves beforehand. The valence-band top is the perfect cell's highest level, moved by r²SCAN's step from its k-point to the true top. The gap of 8.92 eV is DD-RSH-CAM's by our DFT code on r²SCAN's structure, less the 0.03 eV by which relaxing narrowed it at the cell's k-point. These values leave out spin–orbit coupling, which hardly changes the ground state's gap. DD-RSH-CAM's share of exact exchange falls from 100% at short range to 27% at long range, which is the inverse of the crystal's electronic permittivity, and is half way between at 0.3 Å. Where a band edge is made of d levels whose shell isn't full, DD-RSH-CAM's gap can be far too wide: by 1 to 3 eV in the monoxides from MnO to NiO (Liu et al., 2020, J. Phys.: Condens. Matter 32, 015502). In our tests it is 0.7 eV too wide in TiO₂, whose shell is empty, and in LiCoO₂, whose cobalt has no moment, it is 6.5 eV where HSE06 gives 4.2.", "The study in r²SCAN has these doubts. The closed shell at a charge of +1 came out unstable beside a stable open one, from whose structure it wasn't started. So a lower form or spin of it may have been missed, and its energy and levels aren't settled. The hybrid started only from its structures, so a level beside a charge of +1 isn't settled here either.", "With r²SCAN, VASP also relaxed the states that are stable or nearly so in a larger supercell, of 252 atoms whose images lie 14.5 Å apart, and corrected them likewise. That changed their energies by +0.48 eV at +5, +0.26 eV at +4, +0.20 eV at +3, +0.15 eV at +2, −0.02 eV at +1, −0.03 eV at 0, −0.01 eV at −1, +0.12 eV at −2 and +0.23 eV at −3. DD-RSH-CAM wasn't run in that cell, and its energies at those charges are given the same changes. A still larger cell might move a level by up to as much again, either way.", "As the Fermi level rises through the gap, the defect's charge seems to go from +5 to +3, then 0, then −1, then −3. (+5/+3) lies 1.47 eV above the valence-band top and 7.44 eV below the conduction-band bottom. It takes more than one electron at once (negative U), and there the charge +4 lies 0.36 eV higher. (+3/0) isn't settled, and came out 3.24 eV above the valence-band top and 5.67 eV below the conduction-band bottom. It takes more than one electron at once (negative U), and there the charge +2 lies 0.59 eV higher and +1 lies 0.33 eV higher. (0/−1) lies 4.30 eV above the valence-band top and 4.62 eV below the conduction-band bottom. (−1/−3) lies 6.09 eV above the valence-band top and 2.83 eV below the conduction-band bottom. It takes more than one electron at once (negative U), and there the charge −2 lies 0.99 eV higher.", "Counting from the valence-band top, the study from r²SCAN's energies, in HSE06's gap of 7.2 eV, has (+5/+4) at 0.16 eV; (+4/+3) at 0.31 eV; (+3/0) at 2.05 eV; (0/−1) at 3.04 eV; (−1/−3) at 4.75 eV. That puts (+5/+4) 7.09 eV, (+4/+3) 6.94 eV, (+3/0) 5.19 eV, (0/−1) 4.21 eV and (−1/−3) 2.50 eV below HSE06's conduction-band bottom. Not all of that study's levels are settled.", "At a charge of −3, it has 2 Si at 1.81 Å, 2 Hf at 2.18 to 2.33 Å and 1 O at 2.21 Å, and one O atom has moved 0.9 Å away from it. At a charge of −1, it has 1 O at 1.45 Å and 1 Si at 1.70 Å, and one O atom has moved 1.0 Å away from it. At a charge of 0, with one unpaired electron and 88% of the atoms' spin on one N and one O, it has 1 O at 1.34 Å, and one O atom has moved 0.8 Å away from it. At a charge of +3, it has 2 O at 1.24 Å, and one Si atom has moved 1.9 Å away from it. At a charge of +5, it has 3 O at 1.23 Å, and one Si atom has moved 2.5 Å away from it.", "At a charge of +1 it can rearrange, but the best such structure that was found misses being stable by 0.33 eV where it comes nearest: it has 1 O at 1.21 Å.", "The defect's own relaxation in DD-RSH-CAM gained 0.11 eV at +5, 0.15 eV at +4, 0.09 eV at +3, 0.06 eV at +2, 0.07 eV at +1, 0.08 eV at 0, 0.08 eV at −1, 0.06 eV at −2 and 0.05 eV at −3.", "At a charge of 0 the defect can capture an electron from the conduction-band bottom, which frees 4.62 eV. The atoms then move, by 4.1 amu^½ Å in mass-weighted distance, and give 1.81 eV to phonons, so the emission peaks at 2.81 eV. Of that relaxation, 0.41 eV is the correction for the cell's size, mostly for the ions' polarisation beyond it. The motion and its forces are only those within the cell. By the forces that set off that motion, the phonons' mean energy is 85 meV, and so the Huang–Rhys factor is 21. That makes the band 0.92 eV wide at half its height in the cold, and 0.96 eV at 300 K. The two states' parabolas cross 1.1 eV up, which is the classical barrier to capture without light. Any error in DD-RSH-CAM's gap passes into these energies. Stiff modes rule the phonons' mean energy, so the Huang–Rhys factor is a lower bound. This hybrid's light wasn't checked against measurement.", "At a charge of +5 the correction for the cell's size is 3.7 eV. It takes the charge as a point, and hasn't been tested here at so high a charge, so what rests on that state is less sure than usual.", "Each charge's spin was chosen at a k-point that splits degenerate levels, and in PBEsol unless another came close there, so a higher one may be the true one. Only its likeliest places were calculated, so a lower one may have been missed. At a charge of +5 it has pushed one Si so far that it may have taken that atom's site, and left that atom as the interstitial. The two may then cost less apart. Only the nearest neighbours are listed, so longer bonds may be left out.", "In the study in r²SCAN, the last hole at a charge of +5 is bound hardly more deeply, if at all, than one that traps itself in the perfect crystal, which gains 0.36 eV with its self-interaction avoided. So it may belong or pass to the host, and that charge may not be stable.", "This defect has no settled list of stable charges in r²SCAN, HSE06 or DD-RSH-CAM, so the functionals aren't compared on those, or on whether it has donor or acceptor levels. Of the levels that can be compared, (+5/+3) differs most: HSE06 and DD-RSH-CAM put it 5% and 16% of the way up their gaps, and differ by 11% of the gap. Levels that aren't settled in r²SCAN, HSE06 or DD-RSH-CAM are left out of this comparison, and the functionals may differ more on those. These results aren't independent: each hybrid starts from r²SCAN's structures and spins and tries no other charge, and r²SCAN takes HSE06's band edges.", "Across a series of dopants between the atoms in this crystal, r²SCAN, HSE06 and DD-RSH-CAM agree on the trend of the levels that all three give as values. Among 6 dopants, 15 pairs of those levels have the same charges and lie at least 5% of the gap apart in some functional, and all three put 15 of these pairs in the same order. That leaves out any level that one of them doesn't settle, on which they may agree less. On whether a dopant can turn positive, negative, both or neither anywhere in the gap, they agree for 5 of the 5 whose stable charges all three give."]}, "run_times": {"this_property": ["Our DFT code, r²SCAN DFPT permittivity and Born charges with their ground state (12 atoms, 4×4×4 k-mesh, further k-points of its own for the field's response): 7 s on 4 vCPUs (AMD EPYC 9R45).", "Our DFT code, RPA@r²SCAN dielectric matrix at one q-point with its ground state (12 atoms, 4 k-points, 1,161 empty bands, 150 eV screening cutoff): 13 s on 16 vCPUs (AMD EPYC).", "Our DFT code, DD-RSH-CAM single point (12 atoms, 45 k-points): 21 s on 16 vCPUs (AMD EPYC).", "Our DFT code, DD-RSH-CAM's screened stand-in single point with band energies (12 atoms, 45 k-points, bands at 6 k-points): 49 s on 16 vCPUs (AMD EPYC).", "Our DFT code, r²SCAN single point (12 atoms, 4×4×4 k-mesh): 4 s on 4 vCPUs (AMD EPYC 9R45).", "Our DFT code, HSE06 single point with band energies (12 atoms, 45 k-points, bands at 6 k-points): 41 s on 16 vCPUs (AMD EPYC).", "Our DFT code, r²SCAN single point with band energies (12 atoms, 192 k-points, bands at 4 k-points): 10 s on 4 vCPUs (AMD EPYC).", "Our DFT code, r²SCAN DFPT Γ-point phonons, permittivity and Born charges with their ground state (12 atoms, 4×4×4 k-mesh, further k-points of its own for the field's response): 31 s on 4 vCPUs (AMD EPYC 9R45).", "pydefect, finite-size charge corrections, 73 runs: 1 to 5 s each on 4 vCPUs, summing to 2.7 min.", "Its runs, timed or not, include those on the perfect crystal, and the semilocal search for the defect's structures."]}}